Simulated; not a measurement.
{"formula": "C2H18F6N8O2Si", "space_group": "P-1", "property": "electric field gradients and quadrupole couplings", "method": {"name": "r²SCAN+rVV10", "program": "dft", "known_error": "In our tests on 74 crystals, 83 quadrupole couplings of various elements lay typically 10% from the measured ones, and within 25% four times in five, though small ones can be far off."}, "notes": ["The gradients are for atoms at rest. Vzz is the tensor's principal value of largest size. A coupling is the size of eQVzz/h, for the isotope's tabulated quadrupole moment Q (Stone, IAEA, INDC(NDS)-0833, 2021). A site's number counts its element's sites in the structure's order.", "Our tests had no ²H, and no ¹⁴N in a molecule. Where water or a CH₃, NH₃ or NH₄ group turns, a measured coupling is an average, and can be far smaller.", "The remaining notes are on the crystal's structure and ground state.", "In a crystal of molecules, the gap in r²SCAN+rVV10 was typically 35 to 45% narrower than by G₀W₀ in our tests."], "caution": "Some of these results are doubtful; see the notes after them.", "values": {"sites": {"Si": {"Vzz_1e21_V_per_m2": 0.35, "asymmetry": 0.16}, "C": {"Vzz_1e21_V_per_m2": 2.63, "asymmetry": 0.1}, "O": {"Vzz_1e21_V_per_m2": -13.9, "asymmetry": 0.82, "isotope": "17O", "quadrupole_coupling_size_MHz": 8.62, "highest_NQR_line_MHz": 2.35}, "N1": {"Vzz_1e21_V_per_m2": -12.1, "asymmetry": 0.8, "Vzz_axis": "at 64° to the line to its nearest atom, an H", "isotope": "14N", "quadrupole_coupling_size_MHz": 6.0, "highest_NQR_line_MHz": 5.7}, "N2": {"Vzz_1e21_V_per_m2": -8.2, "asymmetry": 0.4, "Vzz_axis": "at 89° to the line to its nearest atom, an H", "isotope": "14N", "quadrupole_coupling_size_MHz": 4.05, "highest_NQR_line_MHz": 3.45}, "N3": {"Vzz_1e21_V_per_m2": -11.7, "asymmetry": 0.45, "Vzz_axis": "at 89° to the line to its nearest atom, an H", "isotope": "14N", "quadrupole_coupling_size_MHz": 5.77, "highest_NQR_line_MHz": 4.98}, "N4": {"Vzz_1e21_V_per_m2": -7.95, "asymmetry": 0.39, "Vzz_axis": "at 84° to the line to its nearest atom, an H", "isotope": "14N", "quadrupole_coupling_size_MHz": 3.93, "highest_NQR_line_MHz": 3.32}, "H1": {"Vzz_1e21_V_per_m2": 3.48, "asymmetry": 0.18, "isotope": "2H", "quadrupole_coupling_size_MHz": 0.24, "highest_NQR_line_MHz": 0.191}, "H2": {"Vzz_1e21_V_per_m2": 3.39, "asymmetry": 0.19, "isotope": "2H", "quadrupole_coupling_size_MHz": 0.235, "highest_NQR_line_MHz": 0.187}, "H3": {"Vzz_1e21_V_per_m2": 3.46, "asymmetry": 0.18, "isotope": "2H", "quadrupole_coupling_size_MHz": 0.239, "highest_NQR_line_MHz": 0.19}, "H4": {"Vzz_1e21_V_per_m2": 3.79, "asymmetry": 0.12, "isotope": "2H", "quadrupole_coupling_size_MHz": 0.262, "highest_NQR_line_MHz": 0.204}, "H5": {"Vzz_1e21_V_per_m2": 3.2, "asymmetry": 0.2, "isotope": "2H", "quadrupole_coupling_size_MHz": 0.221, "highest_NQR_line_MHz": 0.177}, "H6": {"Vzz_1e21_V_per_m2": 3.85, "asymmetry": 0.12, "isotope": "2H", "quadrupole_coupling_size_MHz": 0.266, "highest_NQR_line_MHz": 0.207}, "H7": {"Vzz_1e21_V_per_m2": 3.44, "asymmetry": 0.15, "isotope": "2H", "quadrupole_coupling_size_MHz": 0.238, "highest_NQR_line_MHz": 0.187}, "H8": {"Vzz_1e21_V_per_m2": 3.18, "asymmetry": 0.24, "isotope": "2H", "quadrupole_coupling_size_MHz": 0.22, "highest_NQR_line_MHz": 0.178}, "H9": {"Vzz_1e21_V_per_m2": 3.45, "asymmetry": 0.19, "isotope": "2H", "quadrupole_coupling_size_MHz": 0.239, "highest_NQR_line_MHz": 0.19}, "F1": {"Vzz_1e21_V_per_m2": 10.9, "asymmetry": 0.03}, "F2": {"Vzz_1e21_V_per_m2": 11.4, "asymmetry": 0.16}, "F3": {"Vzz_1e21_V_per_m2": 11.1, "asymmetry": 0.21}}}, "structure": {"cell": {"a": 6.39, "b": 6.516, "c": 7.667, "alpha": 73.73, "beta": 84.01, "gamma": 91.87}, "sites": [["Si", "1a", 0, 0, 0], ["C", "2i", 0.4756, 0.238, 0.5232], ["O", "2i", 0.2736, 0.4565, 0.1354], ["N", "2i", 0.1747, 0.6773, 0.6235], ["N", "2i", 0.2698, 0.2408, 0.51], ["N", "2i", 0.3926, 0.6788, 0.6301], ["N", "2i", 0.4497, 0.8417, 0.3183], ["H", "2i", 0.1138, 0.5238, 0.6777], ["H", "2i", 0.1115, 0.7661, 0.7033], ["H", "2i", 0.1617, 0.1672, 0.617], ["H", "2i", 0.2221, 0.3818, 0.0534], ["H", "2i", 0.2239, 0.3082, 0.3848], ["H", "2i", 0.2565, 0.6077, 0.0809], ["H", "2i", 0.2933, 0.8612, 0.3183], ["H", "2i", 0.457, 0.6163, 0.7483], ["H", "2i", 0.4499, 0.08, 0.7933], ["F", "2i", 0.0531, 1.0065, 0.2102], ["F", "2i", 0.1237, 0.246, 0.9064], ["F", "2i", 0.2323, 0.8874, 0.9674]], "relaxed_in": "r²SCAN+rVV10", "starting_structure": "a measured one from the Crystallography Open Database"}, "ground_state": {"method": "r²SCAN+rVV10", "program": "dft", "energy_above_hull_meV_per_atom": 88, "magnetic_order": "none"}, "notes_on_the_results": {"notes": ["By Löwdin's projections, N1's p orbital along the axis of Vzz holds 1.79 electrons, and the two across it 1.17 each on average; N2's p orbital along the axis of Vzz holds 1.68 electrons, and the two across it 1.29 each on average; N3's p orbital along the axis of Vzz holds 1.68 electrons, and the two across it 1.17 each on average. These counts move charge from anions to cations, so they compare only between sites with like neighbours, and to about 0.03 electron. In our tests such counts followed large changes of a gradient, but not always those of about 10%.", "Where the asymmetry is near 1, Vzz's sign and axis say little.", "The remaining notes are on the crystal's structure and ground state.", "Its volume ends 7% smaller than in the measured structure from which it began. The calculation leaves out thermal and zero-point expansion."]}, "run_times": {"this_property": ["r²SCAN+rVV10 single point with electric field gradients (37 atoms, 144 k-points): 12 s on 16 vCPUs (AMD EPYC).", "r²SCAN+rVV10 single point (37 atoms, 144 k-points): 22 s on 16 vCPUs (AMD EPYC).", "Together these used 9.1 vCPU-minutes."]}}